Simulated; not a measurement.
{"formula": "SrCoAsO6", "space_group": "P312", "property": "altermagnetism and spin splitting", "method": {"name": "r²SCAN+U (U = 2.3 eV on Co)", "program": "dft", "known_error": "Its classing of a given order agreed with a second analysis for all 137 antiferromagnets in our tests, so it is as sure as the calculated order and structure."}, "notes": ["These values belong to the calculated collinear order, which may well not be the real one, and another order would have others.", "The remaining notes are on the crystal's structure and ground state.", "In our tests on oxides, the gap in r²SCAN with a U missed measured ones by 0.5 eV on average, and was about as often too wide as too narrow.", "r²SCAN+U can choose the wrong magnetic order, or give one to a crystal that really has none."], "values": {"is_altermagnet": false, "largest_spin_moment_within_a_sphere_μB": 1.54}, "structure": {"cell": {"a": 4.875, "c": 5.413}, "sites": [["Sr", "1a", 0, 0, 0], ["Co", "1d", "1/3", "2/3", 0.5], ["As", "1f", "2/3", "1/3", 0.5], ["O", "6l", 0.3896, 0.0032, 0.3073]], "relaxed_in": "r²SCAN+U (U = 2.3 eV on Co)", "starting_structure": "a calculated one from the Alexandria database"}, "ground_state": {"method": "r²SCAN+U", "program": "dft", "energy_above_hull_meV_per_atom": 136, "magnetic_order": "antiferromagnetic"}, "notes_on_the_results": {"notes": ["In the calculated order, spins are opposed in 2/3 of the Co–Co pairs at 4.87 Å and in none at 5.41 Å. The real crystal's pattern can be another.", "It isn't an altermagnet, since a translation takes one spin's atoms to the other's, which makes the two spins' bands the same at every k-point. None of the orders that were searched is one."]}}